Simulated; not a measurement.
{"formula": "MgCd4O5", "space_group": "I-4", "property": "Seebeck coefficient against doping and temperature", "of": {"carriers": "holes"}, "method": {"name": "Boltzmann equation at a constant relaxation time, on r²SCAN's bands with spin–orbit coupling", "program": "The DFT code and BoltzTraP2 26.3.1", "known_error": "In our tests on 18 doped crystals with gaps under 1 eV in r²SCAN, it missed 76 measured coefficients by 24 μV/K in the median, and nine in ten by under 100."}, "notes": ["BoltzTraP2 interpolated the bands from 141 k-points that symmetry leaves distinct, and misses further points near the edges by about 1 meV.", "Each mass is that of one parabolic band with as many holes and the same conductivity or Seebeck coefficient. Those are of the holes alone, and count the undoped crystal's own among them.", "The values without an axis are for grains of all orientations side by side.", "While one sign of carrier conducts, the coefficient depends on how the relaxation time changes with energy, and not on its length. The second set of values has scattering in proportion to the density of states, which in doped crystals missed measurements by more, nearly always falling short, and sometimes had the wrong sign.", "Doping only moves the Fermi level in the static crystal's bands, which is crude at 10²¹ per cm³. Phonon drag and polarons are left out, and whether the crystal can be so doped or so heated isn't calculated.", "The remaining notes are on the crystal's structure and ground state.", "Another structure of this formula, one from Alexandria in space group I4/m, lies 56 meV per atom below the crystal.", "The gap of an oxide of Zn, Cd, In or tetravalent Sn in r²SCAN is often half the real one."], "caution": "Some of these results are doubtful; see the notes after them.", "values": {"net_doping_per_cm3": [1e+18, 1e+19, 1e+20, 1e+21], "seebeck_coefficient_microvolt_per_K": {"300 K": [697, 500, 307, 138], "600 K": [624, 593, 398, 207], "900 K": [-272, 314, 436, 244]}, "seebeck_coefficient_with_scattering_by_density_of_states_microvolt_per_K": {"300 K": [585, 389, 211, 86], "600 K": [-630, 287, 323, 152], "900 K": [-331, -444, -22, 191]}, "seebeck_coefficient_by_axis_microvolt_per_K": {"a": {"300 K": [693, 496, 303, 136], "600 K": [616, 590, 395, 204], "900 K": [-276, 304, 434, 244]}, "c": {"300 K": [706, 508, 314, 142], "600 K": [639, 600, 404, 212], "900 K": [-262, 334, 438, 245]}}, "conductivity_over_relaxation_time_1e18_per_ohm_m_s": {"300 K": [0.011, 0.11, 1.1, 11], "600 K": [0.011, 0.099, 0.99, 9.5], "900 K": [0.17, 0.12, 0.87, 8.4]}, "conductivity_over_relaxation_time_by_axis_1e18_per_ohm_m_s": {"a": {"300 K": [0.011, 0.11, 1.1, 10], "600 K": [0.011, 0.097, 0.96, 9.2], "900 K": [0.17, 0.12, 0.84, 8.1]}, "c": {"300 K": [0.011, 0.11, 1.1, 11], "600 K": [0.012, 0.1, 1.0, 10], "900 K": [0.17, 0.13, 0.93, 9.0]}}, "undoped_seebeck_coefficient_microvolt_per_K": {"600 K": -459, "900 K": -301}, "undoped_seebeck_coefficient_with_scattering_by_density_of_states_microvolt_per_K": {"600 K": -495, "900 K": -306}, "undoped_seebeck_coefficient_by_axis_microvolt_per_K": {"a": {"600 K": -462, "900 K": -304}, "c": {"600 K": -452, "900 K": -296}}, "undoped_conductivity_over_relaxation_time_1e18_per_ohm_m_s": {"600 K": 0.014, "900 K": 0.22}, "undoped_conductivity_over_relaxation_time_by_axis_1e18_per_ohm_m_s": {"a": {"600 K": 0.014, "900 K": 0.22}, "c": {"600 K": 0.014, "900 K": 0.22}}, "undoped_carriers_of_each_sign_per_cm3": {"600 K": 9.1e+16, "900 K": 1.6e+18}, "fermi_level_below_the_valence_band_top_eV": {"300 K": [-0.13, -0.07, -0.01, 0.08], "600 K": [-0.33, -0.21, -0.09, 0.04], "900 K": [-0.5, -0.38, -0.2, -0.01]}, "conductivity_mass_in_electron_masses": {"300 K": [2.5, 2.5, 2.6, 2.7], "600 K": [2.8, 2.8, 2.8, 3.0], "900 K": [3.2, 3.2, 3.2, 3.4]}, "seebeck_mass_in_electron_masses": {"300 K": [4.9, 4.9, 5.0, 5.4], "600 K": [5.1, 5.1, 5.1, 5.1], "900 K": [4.8, 4.8, 4.7, 4.7]}, "highest_power_factor_over_relaxation_time_1e10_W_per_m_K2_s": {"300 K": 20, "600 K": 41, "900 K": 50}, "doping_at_that_power_factor_per_cm3": {"300 K": 1e+21, "600 K": 1e+21, "900 K": 1e+21}, "seebeck_coefficient_at_that_power_factor_microvolt_per_K": {"300 K": 138, "600 K": 207, "900 K": 244}, "gap_of_these_bands_eV": 0.66}, "structure": {"cell": {"a": 7.83, "c": 4.981}, "sites": [["Mg", "2a", 0, 0, 0], ["Cd", "8g", 0.1029, 0.2948, 0.5019], ["O", "2c", 0, 0.5, 0.25], ["O", "8g", 0.0898, 0.8146, 0.7725]], "relaxed_in": "r²SCAN", "starting_structure": "a calculated one, made by putting other elements into a structure from the Materials Project or the Crystallography Open Database and relaxing it with the learned potential PET-OMat"}, "ground_state": {"method": "r²SCAN", "program": "dft", "energy_above_hull_meV_per_atom": 102, "magnetic_order": "none"}, "notes_on_the_results": {"notes": ["The undoped crystal's own electrons and holes change the coefficient by 10 μV/K or more up to 10¹⁸ per cm³ at 600 K and up to 10¹⁹ at 900 K, and the second set's often at heavier doping and lower temperature too. Those values, of which some even have their sign reversed, hang on the gap, and on giving electrons and holes the same relaxation time. r²SCAN usually makes a gap too narrow. HSE06 gives these bands a gap of 1.62 eV.", "The bands have a gap of 0.66 eV, against a gap of 0.68 eV without spin–orbit coupling.", "Within 0.3 eV of their top, the valence bands have maxima at Γ (one valley), at Γ (one valley, 0.03 eV lower) and at Γ (one valley, 0.07 eV lower).", "The undoped values hang on the gap, and the coefficient above all on the assumption that electrons and holes have the same relaxation time. At 600 K they hold only for a perfect crystal, since a real one's defects can outnumber so few carriers. At 300 K the gap is too wide for the sums to give them.", "The highest power factor is sought among the dopings of 10¹⁷ to 10²¹ per cm³ that give the coefficient the carriers' own sign, and leave the Fermi level within 0.5 eV of the gap. At 300, 600 and 900 K it is still rising at one of those limits."]}, "run_times": {"this_property": ["r²SCAN+SOC single point with band energies, 4 runs (10 atoms, 160 k-points): from 22 s (bands at 42 k-points) to 49 s (bands at 97 k-points) on 16 vCPUs (Intel Xeon), summing to 1.9 min.", "BoltzTraP2, band interpolation and Boltzmann transport (10 atoms, 18 bands, 141 irreducible k-points): 15 s on 4 vCPUs (AMD EPYC).", "BoltzTraP2, band interpolation and search for valleys (10 atoms, 18 bands, 141 irreducible k-points): 7 s on 4 vCPUs (AMD EPYC).", "Together these used 32 vCPU-minutes."]}}